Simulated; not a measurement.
{"formula": "Rb3Ag2CaF9", "space_group": "P-3m1", "property": "Bader charges", "method": {"name": "r²SCAN, with Bader's analysis of the density", "program": "our DFT code", "known_error": "In our tests on over 100 crystals, our DFT code's and VASP's mean charges of an element differed by 0.01 e in the median, and by about 0.3 e at most, in perchlorates, where our DFT code's match a calculation with all the electrons."}, "notes": ["Sites are numbered by element in the order of the structure's list, and are given only where an element's atoms differ by 0.05 e or more.", "A Bader charge is not an oxidation state: in a salt it's usually smaller, and in an alloy it also counts how the atoms share the space.", "Our own script averages the atoms' charges, and gives any maximum of the density on a bond between two like atoms of a non-metal or metalloid to those atoms.", "The remaining notes are on the crystal's structure and ground state.", "r²SCAN can choose the wrong magnetic order, or give one to a crystal that really has none."], "caution": "The crystal's structure or ground state is in some doubt; see the notes after the results.", "values": {"mean_charges_e": {"Rb": 0.91, "Ag": 1.24, "Ca": 1.65, "F": -0.76}, "charges_of_unlike_sites_e": {"F1": -0.7, "F2": -0.79}, "mean_basin_volumes_Å3": {"Rb": 25.4, "Ag": 14.3, "Ca": 11.1, "F": 15.4}}, "structure": {"cell": {"a": 6.211, "c": 7.607}, "sites": [["Rb", "1a", 0, 0, 0], ["Rb", "2d", "1/3", "2/3", 0.331], ["Ag", "2d", "1/3", "2/3", 0.8375], ["Ca", "1b", 0, 0, 0.5], ["F", "3e", 0.5, 0, 0], ["F", "6i", 0.1665, 0.8335, 0.67]], "relaxed_in": "r²SCAN", "starting_structure": "a calculated one from the Alexandria database"}, "ground_state": {"method": "r²SCAN", "program": "our DFT code", "energy_above_hull_meV_per_atom": 27, "magnetic_order": "antiferromagnetic"}, "notes_on_the_results": {"notes": ["The remaining notes are on the crystal's structure and ground state.", "In its magnetic order, a distortion strains the crystal by up to 1.0% and shifts atoms by up to 0.03 Å, which is averaged out in the structure that is given.", "Without a U, the gap in r²SCAN of a compound with moments on an open d shell can be several times too narrow."]}, "run_times": {"this_property": ["Our DFT code, r²SCAN single point with Bader charges (30 atoms, 224 k-points, spin-polarised): 2.6 min on 16 vCPUs (Intel Xeon)."]}}